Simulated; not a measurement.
{"title": "First ligand exchange, on hydroxylated monoclinic HfO₂(-111), with 2.3 terminal OH and 2.3 bridging OH per nm²: InCp binds at O–H and loses Cp as CpH", "sort": "first ligand exchange", "process": "Steps of this sort occur in a precursor's half-cycle of atomic layer deposition. These molecules and this surface are one of many combinations that were calculated for comparison, and need not be a working process.", "equation": "O–H* + InCp → O–In* + CpH", "notation": "A star marks what is bound to the surface. Cp is cyclopentadienyl.", "surface": "hydroxylated monoclinic HfO₂(-111), with 2.3 terminal OH and 2.3 bridging OH per nm²", "molecules": ["InCp, (cyclopentadienyl)indium", "CpH, cyclopentadiene"], "series": [{"series": "on several surfaces: InCp binds at X–H and loses Cp as CpH", "what_changes": "the surface", "here": "hydroxylated monoclinic HfO₂(-111), with 2.3 terminal OH and 2.3 bridging OH per nm²"}], "method": {"slab": "The slab was cut from the bulk crystal, with 3 trilayers, of which the lowest is held. Water was split on it, at places that were sought with the learned potential PET-MAD and ranked in r²SCAN+rVV10. Its back has the same ending, which is held too. The cell has r²SCAN+rVV10's own lattice constants. A terminal OH can lean over to bridge two Hf at almost no change of energy, so an adsorbate can move it. On the like face of ZrO₂ every OH is bridging. For this record DFT relaxed all but the 45 held atoms of the slab's 126 (Hf₃₆H₁₂O₇₈), in a periodic cell of 11.87 by 12.09 Å at 114° (1.31 nm²) that is 27.5 Å high. Any DFT that went into making the slab beforehand, as for its lattice constants, was done in our DFT code, another plane-wave PAW code.", "dft": "Plane-wave PAW DFT in VASP 6.6.1, with a cutoff of 500 eV, the Γ point alone, Gaussian smearing of 0.01 eV and a dipole correction. Each gas is one molecule in a box, at the same cutoff. The PAW datasets are VASP's C_GW_new, H_GW, Hf_sv_GW, In_d and O_GW_new, whose projectors are applied in real space on slabs. Structures were converged on r²SCAN+rVV10's own forces, to 0.03 eV/Å unless a doubt says otherwise, by our optimiser, in which a learned potential only chooses the next point. Each energy is then a single point from a fresh start, with its total moment held at a whole number. Where a closed shell on a slab had orbitals that polarise easily, or a narrow gap, a start with opposed moments was tried too, and a triplet if that won, if the gap was narrow or, in r²SCAN+rVV10, if one atom had filled and empty levels close together. A molecule with a small gap was tried at other total moments. Other methods began from r²SCAN+rVV10's moments, and on a slab kept an open shell's total. The lowest state is given, and that search can miss a lower one. The values in HSE06-D3(BJ), rev-vdW-DF2 and RPBE are such single points on r²SCAN+rVV10's structures, and not those methods' own minima or saddles. RPBE has no dispersion term, so can put a state that dispersion binds, as it does a large adsorbed molecule, far too high. Short launches in RPBE start each run, seed its spins, and print the charges of r²SCAN+rVV10's orbitals, which they then hold still. Their energies and forces, of which VASP can warn, aren't used.", "search": "Paths were searched with the potential PET-MAD (PET-MAD-S 1.6, learned from r²SCAN without spin), with D3(BJ) added. From 26 choices of reacting atoms it relaxed 224 poses with the bonds half made, tried to climb from 32 of them to saddles, and drove the bonds from 20 other starts, and found 40 paths, repeats included. The choices were of these sorts: at an OH bonded to one Hf, with that group's own hydrogen; at an OH bonded to two Hf, with that group's own hydrogen; at an OH bonded to two Hf, with the proton of a neighbour, an OH bonded to one Hf; at an OH bonded to one Hf, with the proton of a neighbour, an OH bonded to two Hf; at an O atom bonded to three Hf, with the proton of a neighbour, an OH bonded to two Hf; at an O atom bonded to three Hf, with the proton of a neighbour, an OH bonded to one Hf; at an OH bonded to one Hf, with that group's own hydrogen, from a start that also touches an O atom bonded to three Hf; at an OH bonded to two Hf, with that group's own hydrogen, from a start that also touches an OH bonded to one Hf; and 2 more. A second learned potential made 184 further searches for saddles and relaxed 200 poses of the adsorbed gas. The path that is given began as the second potential's proposal. 10 of the lowest paths were then tried in DFT. The record gives one that runs downhill from the gas if there is one, and otherwise the lowest, preferring those without side reactions. Each saddle has a negative curvature in DFT, and was followed down on both sides. A lower path, or another reaction altogether, may exist. Any barrier between the gas and the path's start wasn't searched for in DFT.", "zero_point_terms": "They are harmonic, from the vibrations of 15 atoms at and around the reacting bonds, with all the others held. Each is for r²SCAN+rVV10's own states, and needn't suit a method whose value is between others. DFT's are from central differences of 0.03 Å, which soften the turning of an X–H, so that a free H₂'s or HF's reads up to about 200i cm⁻¹. "}, "known_errors": ["This sort of step missed our check against measurements. Against 4 measured apparent activation energies, of silanes with silica's OH and of water with Al–CH₃, with zero-point terms added, r²SCAN+rVV10 was off by 0.27 eV on average (31% of their mean size), and too low in 2. On the same structures the error was 0.26 eV (30%) in HSE06-D3(BJ), 0.28 eV (33%) in rev-vdW-DF2, 0.48 eV (56%) in RPBE. Of 5 differences over 0.3 eV between those cases, r²SCAN+rVV10 had the right sign in 3, and was off by 0.45 eV (55%) on average. One reference was measured in supercritical CO₂, and one is our slope through two measured rates. No barrier of a metal precursor, or on a nitride, was checked. As a rough test of energies, one molecule's ligand exchanges in r²SCAN+rVV10 released this share of a whole cycle's measured heat, which includes the film's condensation: 72% for Al₂O₃. These checks, and any counts of repeated searches, are from calculations in our DFT code, another code. On our DFT code's structures for 81 cases, VASP's barriers and energies differed from that code's by a mean 0.016 eV in r²SCAN+rVV10 (1.4% of their mean size), by 0.009 eV or less in HSE06-D3(BJ) and RPBE (under 1%), and by 0.031 eV in rev-vdW-DF2 (3%). In the 38 quickest of 64 cases that were repeated whole, r²SCAN+rVV10's values differed by a median 0.013 eV (1%). But three of those searches ended with another path or site, and had values up to fourfold, or 1.5 eV, apart.", "In 97 random steps of this kind, searched with one potential, a second search with twice the tries found a path more than 0.1 eV lower, or one with no barrier, in 16, where barriers averaged 0.9 eV. Three slower ones hadn't ended, and neither search can find a mechanism that wasn't among its routes.", "In our DFT code, a finer k-mesh moved barriers and reaction energies by under 0.01 eV on average (under 1%), and by 0.17 eV at most.", "Energies are electronic ones, extrapolated to no smearing, with no zero-point, thermal or entropy terms and no spin–orbit coupling. They hold for this slab and coverage, and the slab's size wasn't varied for this case."], "doubts": ["Some of these results are doubtful; see the notes after them."], "reacting_bonds": {"site_and_mechanism": "at an OH bonded to two Hf, with that group's own hydrogen", "bonds_to_form": ["H118–C128", "In127–O115"], "bonds_to_break": ["O115–H118"], "bonds_free_to_break_or_stay": ["In127–C128", "In127–C129", "In127–C130", "In127–C131", "In127–C132"]}, "outcome": "Two saddles were found on the path. The path's largest rise is from the adsorbed complex to the products apart.", "values": [{"quantity": "barrier", "definition": "The energy of saddle 2 less that of the adsorbed complex. It's the path's largest rise from a minimum to a later saddle. The path itself starts 0.21 eV above the latter, and no barrier between those two was calculated.", "eV": {"r²SCAN+rVV10": 0.77, "HSE06-D3(BJ)": 0.84, "rev-vdW-DF2": 0.7, "RPBE": 0.79}, "agreement": "The slab's 3 methods with dispersion span 0.14 eV, or 18% of r²SCAN+rVV10's value.", "zero_point_term_to_add_eV": {"r²SCAN+rVV10": -0.16}}, {"quantity": "saddle's energy from the gas", "definition": "The energy of saddle 2 less that of the reactants apart. It's negative where the saddle lies below the gas's level.", "eV": {"r²SCAN+rVV10": -0.11, "HSE06-D3(BJ)": -0.1, "rev-vdW-DF2": -0.01, "RPBE": 1.12}, "agreement": "The slab's 3 methods with dispersion agree on the sign, and span 0.10 eV, or 91% of r²SCAN+rVV10's value. RPBE, without dispersion, has the opposite sign to r²SCAN+rVV10.", "zero_point_term_to_add_eV": {"r²SCAN+rVV10": -0.13}}, {"quantity": "reverse barrier", "definition": "The energy of saddle 2 less that of the path's end. It's the largest such rise on the way back from the path's end.", "eV": {"r²SCAN+rVV10": 0.5, "HSE06-D3(BJ)": 0.56, "rev-vdW-DF2": 0.49, "RPBE": 0.67}, "agreement": "The slab's 3 methods with dispersion span 0.07 eV, or 14% of r²SCAN+rVV10's value.", "zero_point_term_to_add_eV": {"r²SCAN+rVV10": -0.13}}, {"quantity": "largest rise", "definition": "Each method's own largest rise from one state to a later one, between the reactants and the products, among the states that it calculated. In r²SCAN+rVV10 it's from the adsorbed complex to the products apart.", "eV": {"r²SCAN+rVV10": 0.85, "HSE06-D3(BJ)": 0.95, "rev-vdW-DF2": 0.71, "RPBE": 1.12}, "agreement": "The slab's 3 methods with dispersion span 0.24 eV, or 28% of r²SCAN+rVV10's value.", "zero_point_term_to_add_eV": {"r²SCAN+rVV10": -0.06}}, {"quantity": "adsorption energy", "definition": "The energy of the adsorbed complex less that of the reactants apart. It's negative where the gas binds, before it reacts. Only places near the reacting sites were searched.", "eV": {"r²SCAN+rVV10": -0.88, "HSE06-D3(BJ)": -0.93, "rev-vdW-DF2": -0.72, "RPBE": 0.32}, "agreement": "The slab's 3 methods with dispersion agree on the sign, and span 0.21 eV, or 24% of r²SCAN+rVV10's value. RPBE, without dispersion, has the opposite sign to r²SCAN+rVV10.", "zero_point_term_to_add_eV": {"r²SCAN+rVV10": 0.03}}, {"quantity": "reaction energy", "definition": "The energy of the products apart less that of the reactants apart. It's negative where the step releases energy. The surface after was relaxed from this path's end, and may not be in its lowest form.", "eV": {"r²SCAN+rVV10": -0.03, "HSE06-D3(BJ)": 0.01, "rev-vdW-DF2": -0.01, "RPBE": 0.3}, "agreement": "The slab's 3 methods with dispersion lie on both sides of zero, and span 0.04 eV.", "zero_point_term_to_add_eV": {"r²SCAN+rVV10": -0.02}}, {"quantity": "reaction energy to the lowest product found", "definition": "The same equation's energy, to the lowest product of a separate search over sites and conformers, which a learned potential proposed and DFT relaxed. No path to that product was calculated. This case's series take this value. Its route or site, before it relaxed: at an OH bonded to one Hf, with the proton of a neighbour, an OH bonded to two Hf. In it O115 is bonded to Hf108, Hf92 and In127; O121 is bonded to H124, Hf97 and In127; In127 is bonded to O115 and O121.", "eV": {"r²SCAN+rVV10": -0.11, "HSE06-D3(BJ)": -0.17, "rev-vdW-DF2": -0.12, "RPBE": -0.01}, "agreement": "The slab's 3 methods with dispersion agree on the sign, and span 0.06 eV, or 55% of r²SCAN+rVV10's value."}, {"quantity": "reaction energy before anything leaves", "definition": "The energy of the path's end less that of the reactants apart.", "eV": {"r²SCAN+rVV10": -0.61, "HSE06-D3(BJ)": -0.66, "rev-vdW-DF2": -0.5, "RPBE": 0.44}, "agreement": "The slab's 3 methods with dispersion agree on the sign, and span 0.16 eV, or 26% of r²SCAN+rVV10's value. RPBE, without dispersion, has the opposite sign to r²SCAN+rVV10.", "zero_point_term_to_add_eV": {"r²SCAN+rVV10": 0.0}}, {"quantity": "desorption energy of what leaves", "definition": "The energy of the products apart less that of the path's end. It includes the surface's relaxation afterwards, and no barrier to it was searched for.", "eV": {"r²SCAN+rVV10": 0.58, "HSE06-D3(BJ)": 0.67, "rev-vdW-DF2": 0.49, "RPBE": -0.15}, "agreement": "The slab's 3 methods with dispersion agree on the sign, and span 0.18 eV, or 31% of r²SCAN+rVV10's value. RPBE, without dispersion, has the opposite sign to r²SCAN+rVV10.", "zero_point_term_to_add_eV": {"r²SCAN+rVV10": -0.02}}], "rate_constants": {"about": "log₁₀ of rates in s⁻¹ over one saddle at one site, by harmonic transition-state theory. Each takes its method's energies, and r²SCAN+rVV10's quantum vibrations of the atoms that the zero-point terms cover, with those under 50 cm⁻¹ raised to that. The spread is that of the methods with dispersion. It isn't the whole error, since tunnelling, other paths, anharmonic motion and the other atoms' entropy are left out. None is given where a barrier is too low for the theory, or from a molecule that the method binds by under 3kT. They haven't been checked against measurements, and aren't rates of growth or etching.", "tables": [{"of": "From the gas over saddle 2. It's for a free site and an ideal gas at 1 Torr, and holds while adsorbed molecules mostly desorb again. None is given where they would mostly fill the site.", "rates": [{"celsius": 100, "log10_per_second": {"r²SCAN+rVV10": 4.1, "HSE06-D3(BJ)": 3.9, "rev-vdW-DF2": 2.8, "RPBE": -12.5}, "spread_in_decades": 1.3}, {"celsius": 200, "log10_per_second": {"r²SCAN+rVV10": 3.6, "HSE06-D3(BJ)": 3.5, "rev-vdW-DF2": 2.6, "RPBE": -9.4}, "spread_in_decades": 1.0}, {"celsius": 300, "log10_per_second": {"r²SCAN+rVV10": 3.3, "HSE06-D3(BJ)": 3.2, "rev-vdW-DF2": 2.5, "RPBE": -7.4}, "spread_in_decades": 0.8}, {"celsius": 400, "log10_per_second": {"r²SCAN+rVV10": 3.2, "HSE06-D3(BJ)": 3.1, "rev-vdW-DF2": 2.5, "RPBE": -6.0}, "spread_in_decades": 0.7}]}, {"of": "From the adsorbed complex over saddle 2. The molecule can desorb instead, so this doesn't rank gases by how readily they react.", "rates": [{"celsius": 100, "log10_per_second": {"r²SCAN+rVV10": 4.8, "HSE06-D3(BJ)": 4.0, "rev-vdW-DF2": 5.8, "RPBE": null}, "spread_in_decades": 1.8}, {"celsius": 200, "log10_per_second": {"r²SCAN+rVV10": 6.7, "HSE06-D3(BJ)": 6.0, "rev-vdW-DF2": 7.4, "RPBE": null}, "spread_in_decades": 1.4}, {"celsius": 300, "log10_per_second": {"r²SCAN+rVV10": 7.9, "HSE06-D3(BJ)": 7.3, "rev-vdW-DF2": 8.5, "RPBE": null}, "spread_in_decades": 1.2}, {"celsius": 400, "log10_per_second": {"r²SCAN+rVV10": 8.7, "HSE06-D3(BJ)": 8.2, "rev-vdW-DF2": 9.2, "RPBE": null}, "spread_in_decades": 1.0}]}, {"of": "Backwards from the path's end over saddle 2. The molecule can desorb instead, so this doesn't rank gases by how readily they react.", "rates": [{"celsius": 100, "log10_per_second": {"r²SCAN+rVV10": 7.0, "HSE06-D3(BJ)": 6.3, "rev-vdW-DF2": 7.3, "RPBE": null}, "spread_in_decades": 1.0}, {"celsius": 200, "log10_per_second": {"r²SCAN+rVV10": 8.1, "HSE06-D3(BJ)": 7.5, "rev-vdW-DF2": 8.3, "RPBE": null}, "spread_in_decades": 0.8}, {"celsius": 300, "log10_per_second": {"r²SCAN+rVV10": 8.8, "HSE06-D3(BJ)": 8.3, "rev-vdW-DF2": 9.0, "RPBE": null}, "spread_in_decades": 0.7}, {"celsius": 400, "log10_per_second": {"r²SCAN+rVV10": 9.3, "HSE06-D3(BJ)": 8.9, "rev-vdW-DF2": 9.5, "RPBE": null}, "spread_in_decades": 0.6}]}]}, "notes": ["HSE06-D3(BJ)'s exact exchange is on VASP's coarser grid (PRECFOCK = Fast). "], "states": {"about": "All of these are r²SCAN+rVV10's, unless a key names another method. An atom's number is its place in the cell, and a bonded neighbour is any atom within about 1.3 times the sum of the covalent radii, which at a saddle can be a mere contact. Energies count from the surface before the step, with any arriving gas far away. An imaginary wavenumber is from DFT's curvature along a direction that the optimiser's model gave, so its size is roughly a lower limit. Stiff vibrations are the harmonic ones above 1300 cm⁻¹, of the atoms around the reacting bonds alone. A slab's gap and edges are those of the whole thin slab at its k-points, surface states and underside included, so they aren't the material's own. Where a molecule has no bound empty level, its LUMO is a state of its box. The dipole is the whole cell's, and is positive where its positive end is on top. Bader's charges are from VASP's smooth valence density, in basins that critic2 found, and in tests lay up to 0.23 e from those of our DFT code (about 6% of Si's, and 10% of H's). Bader's charges are left out where their basins were doubtful, and on a slab with covalent bonds between like atoms, where their signs can mislead. Hirshfeld's are on another scale, and are usually several times smaller. ", "in_order": [{"state": "the surface before the step", "is": "a minimum", "lengths_Å": {"O115–H118": 1.0}, "stiff_vibrations_per_cm": [3112], "bonded_neighbours_Å": {"O115": "H118 1.00, Hf108 2.12, Hf92 2.16", "H118": "O115 1.00"}, "bader_charges_e": {"O115": -1.34, "H118": 0.68}, "hirshfeld_charges_e": {"O115": -0.37, "H118": 0.1}, "gap_eV": {"r²SCAN+rVV10": 4.84, "HSE06-D3(BJ)": 5.93}, "band_edges_from_the_vacuum_eV": {"r²SCAN+rVV10": {"highest_filled": -7.02, "lowest_empty": -2.18}, "HSE06-D3(BJ)": {"highest_filled": -7.75, "lowest_empty": -1.82}}, "dipole_e_Å": 0.01}, {"state": "the arriving gas", "is": "a molecule of InC₅H₅", "lengths_Å": {"In127–C128": 2.61, "In127–C129": 2.61, "In127–C130": 2.61, "In127–C131": 2.61, "In127–C132": 2.61}, "bonded_neighbours_Å": {"In127": "C132 2.61, C128 2.61, C131 2.61, C129 2.61, C130 2.61", "C128": "H133 1.08, C129 1.42, C132 1.42, In127 2.61", "C129": "H134 1.08, C128 1.42, C130 1.42, In127 2.61", "C130": "H135 1.08, C129 1.42, C131 1.42, In127 2.61", "C131": "H136 1.08, C130 1.42, C132 1.42, In127 2.61", "C132": "H137 1.08, C128 1.42, C131 1.42, In127 2.61"}, "hirshfeld_charges_e": {"In127": 0.23, "C128": -0.09, "C129": -0.09, "C130": -0.09, "C131": -0.09, "C132": -0.09}, "homo_lumo_gap_eV": {"r²SCAN+rVV10": 4.86, "HSE06-D3(BJ)": 5.27}}, {"state": "the adsorbed complex", "is": "a minimum off the path, the lowest that was found with the gas whole, which may lie at another site", "energy_eV": -0.88, "lengths_Å": {"In127–C128": 2.63, "In127–C129": 2.62, "In127–C130": 2.62, "In127–C131": 2.64, "In127–C132": 2.65, "C129–Hf107": 2.81, "H134–Hf107": 2.75}, "bonded_neighbours_Å": {"Hf107": "O83 2.04, O96 2.05, O85 2.14, O116 2.15, O109 2.19, O114 2.20, C129 2.81", "In127": "C130 2.62, C129 2.62, C128 2.63, C131 2.64, C132 2.65", "C128": "H133 1.08, C132 1.41, C129 1.43, In127 2.63", "C129": "H134 1.09, C130 1.43, C128 1.43, In127 2.62, Hf107 2.81", "C130": "H135 1.08, C131 1.41, C129 1.43, In127 2.62", "C131": "H136 1.08, C130 1.41, C132 1.42, In127 2.64", "C132": "H137 1.08, C128 1.41, C131 1.42, In127 2.65", "H134": "C129 1.09"}, "bader_charges_e": {"Hf107": 2.65, "In127": 0.56, "C128": -0.19, "C129": -0.32, "C130": -0.2, "C131": -0.15, "C132": -0.1, "H134": 0.1, "sum over the atoms from the gas": 0.06}, "hirshfeld_charges_e": {"In127": 0.29, "C128": -0.07, "C129": -0.11, "C130": -0.07, "C131": -0.07, "C132": -0.07, "H134": 0.04}, "gap_eV": {"r²SCAN+rVV10": 4.46, "HSE06-D3(BJ)": 5.08}, "dipole_e_Å": 0.46, "other_bonds_since_the_reactants": "Hf107–C129 formed"}, {"state": "the path's start", "is": "a minimum", "energy_eV": -0.67, "lengths_Å": {"H118–C128": 2.77, "In127–O115": 2.67, "O115–H118": 0.96, "In127–C128": 3.05, "In127–C129": 2.69, "In127–C130": 2.65, "In127–C131": 2.94, "In127–C132": 3.19}, "other_bonds_since_the_reactants": "Hf102–In127, Hf107–O121 and Hf108–In127 formed"}, {"state": "saddle 1", "is": "a saddle", "energy_eV": -0.65, "lengths_Å": {"H118–C128": 2.63, "In127–O115": 2.59, "O115–H118": 0.97, "In127–C128": 3.35, "In127–C129": 3.0, "In127–C130": 2.61, "In127–C131": 2.74, "In127–C132": 3.2}, "angles_deg": {"O115–H118–C128": 102, "In127–C128–H118": 57, "H118–O115–In127": 101, "C128–In127–O115": 59, "C129–In127–O115": 67, "C130–In127–O115": 95, "C131–In127–O115": 101, "C132–In127–O115": 77}, "bonded_neighbours_Å": {"O115": "H118 0.97, Hf92 2.18, Hf108 2.23, In127 2.59", "H118": "O115 0.97", "In127": "O115 2.59, C130 2.61, C131 2.74, Hf102 3.29", "C128": "H133 1.08, C132 1.41, C129 1.41", "C129": "H134 1.08, C130 1.41, C128 1.41", "C130": "H135 1.08, C129 1.41, C131 1.42, In127 2.61", "C131": "H136 1.08, C132 1.41, C130 1.42, In127 2.74", "C132": "H137 1.08, C131 1.41, C128 1.41"}, "hirshfeld_charges_e": {"O115": -0.34, "H118": 0.14, "In127": 0.36, "C128": -0.1, "C129": -0.09, "C130": -0.09, "C131": -0.09, "C132": -0.08}, "gap_eV": {"r²SCAN+rVV10": 3.13, "HSE06-D3(BJ)": 3.73}, "dipole_e_Å": 0.12, "other_bonds_since_the_reactants": "Hf102–In127 and Hf107–O121 formed"}, {"state": "intermediate 1", "is": "a minimum", "energy_eV": -0.69, "lengths_Å": {"H118–C128": 2.44, "In127–O115": 2.45, "O115–H118": 0.97, "In127–C128": 3.84, "In127–C129": 3.56, "In127–C130": 2.79, "In127–C131": 2.57, "In127–C132": 3.3}, "other_bonds_since_the_reactants": "Hf102–In127, Hf107–O121 and Hf108–C132 formed"}, {"state": "saddle 2", "is": "a saddle", "energy_eV": -0.11, "lengths_Å": {"H118–C128": 1.35, "In127–O115": 2.31, "O115–H118": 1.29, "In127–C128": 3.59, "In127–C129": 3.19, "In127–C130": 2.76, "In127–C131": 3.03, "In127–C132": 3.56}, "angles_deg": {"O115–H118–C128": 167, "In127–C128–H118": 46, "H118–O115–In127": 99, "C128–In127–O115": 47, "C129–In127–O115": 66, "C130–In127–O115": 87, "C131–In127–O115": 79, "C132–In127–O115": 57}, "imaginary_wavenumber_per_cm": 1052, "bonded_neighbours_Å": {"O115": "Hf108 2.14, Hf92 2.14, In127 2.31", "H118": "C128 1.35", "In127": "O115 2.31, Hf102 3.41, Hf108 3.65", "C128": "H133 1.09, H118 1.35, C129 1.44, C132 1.45", "C129": "H134 1.08, C130 1.39, C128 1.44", "C130": "H135 1.08, C129 1.39, C131 1.44", "C131": "H136 1.08, C132 1.38, C130 1.44", "C132": "H137 1.08, C131 1.38, C128 1.45"}, "hirshfeld_charges_e": {"O115": -0.38, "H118": 0.06, "In127": 0.36, "C128": -0.09, "C129": -0.05, "C130": -0.09, "C131": -0.08, "C132": -0.05}, "gap_eV": {"r²SCAN+rVV10": 3.41, "HSE06-D3(BJ)": 4.07}, "dipole_e_Å": 0.09, "other_bonds_since_the_reactants": "Hf102–In127 and Hf107–O121 formed"}, {"state": "the path's end", "is": "a minimum", "energy_eV": -0.61, "lengths_Å": {"H118–C128": 1.1, "In127–O115": 2.21, "O115–H118": 2.56, "In127–C128": 3.88, "In127–C129": 3.66, "In127–C130": 3.28, "In127–C131": 3.24, "In127–C132": 3.6}, "bonded_neighbours_Å": {"O115": "Hf108 2.07, Hf92 2.08, In127 2.21", "H118": "C128 1.10", "In127": "O115 2.21, Hf102 3.32, Hf108 3.51, Hf92 3.52", "C128": "H133 1.10, H118 1.10, C129 1.49, C132 1.50", "C129": "H134 1.08, C130 1.35, C128 1.49", "C130": "H135 1.08, C129 1.35, C131 1.46", "C131": "H136 1.08, C132 1.35, C130 1.46", "C132": "H137 1.08, C131 1.35, C128 1.50"}, "hirshfeld_charges_e": {"O115": -0.46, "H118": 0.05, "In127": 0.33, "C128": -0.06, "C129": -0.03, "C130": -0.06, "C131": -0.04, "C132": -0.04}, "gap_eV": {"r²SCAN+rVV10": 3.56, "HSE06-D3(BJ)": 4.24}, "dipole_e_Å": 0.38, "other_bonds_since_the_reactants": "Hf102–In127 and Hf107–O121 formed"}, {"state": "the surface after the step", "is": "a minimum", "lengths_Å": {"In127–O115": 2.2}, "bonded_neighbours_Å": {"O115": "Hf108 2.06, Hf92 2.08, In127 2.20", "In127": "O115 2.20, O104 2.54"}, "bader_charges_e": {"O115": -1.29, "In127": 0.73}, "hirshfeld_charges_e": {"O115": -0.47, "In127": 0.34}, "gap_eV": {"r²SCAN+rVV10": 3.89, "HSE06-D3(BJ)": 4.48}, "band_edges_from_the_vacuum_eV": {"r²SCAN+rVV10": {"highest_filled": -6.12, "lowest_empty": -2.22}, "HSE06-D3(BJ)": {"highest_filled": -6.4, "lowest_empty": -1.92}}, "dipole_e_Å": 0.13, "other_bonds_since_the_reactants": "O104–In127 and Hf107–O121 formed"}, {"state": "the leaving gas", "is": "a molecule of C₅H₆", "lengths_Å": {"H118–C128": 1.1}, "bonded_neighbours_Å": {"H118": "C128 1.10", "C128": "H133 1.10, H118 1.10, C132 1.49, C129 1.50", "C129": "H134 1.08, C130 1.35, C128 1.50", "C130": "H135 1.08, C129 1.35, C131 1.46", "C131": "H136 1.08, C132 1.35, C130 1.46", "C132": "H137 1.08, C131 1.35, C128 1.49"}, "hirshfeld_charges_e": {"H118": 0.06, "C128": -0.07, "C129": -0.05, "C130": -0.06, "C131": -0.06, "C132": -0.05}, "homo_lumo_gap_eV": {"r²SCAN+rVV10": 4.14, "HSE06-D3(BJ)": 4.99}}]}, "structures": {"about": "Positions in Å of the reacting groups and the atoms that hold them, with the vacuum along +z. The slab is periodic in its plane, so two bonded atoms may be printed a cell apart. The minima and saddles are r²SCAN+rVV10's.", "the path's start": "Hf92 7.77 5.35 14.46; Hf102 4.50 3.20 14.79; Hf108 5.00 7.20 15.14; O115 6.71 6.18 16.14; H118 7.17 6.74 16.78; In127 5.22 4.62 17.72; C128 4.84 7.64 17.98; C129 5.55 6.96 19.03; C130 4.60 6.20 19.76; C131 3.34 6.37 19.15; C132 3.48 7.28 18.08; H133 5.25 8.47 17.42; H134 6.59 7.10 19.29; H135 4.81 5.61 20.64; H136 2.40 5.94 19.49; H137 2.67 7.68 17.48", "saddle 1": "Hf92 7.77 5.35 14.46; Hf102 4.49 3.19 14.79; Hf108 5.00 7.21 15.15; O115 6.68 6.16 16.17; H118 7.10 6.72 16.83; In127 5.33 4.54 17.67; C128 5.03 7.86 18.00; C129 5.81 7.20 18.98; C130 4.99 6.25 19.62; C131 3.71 6.29 19.01; C132 3.73 7.30 18.02; H133 5.34 8.74 17.45; H134 6.83 7.45 19.25; H135 5.27 5.64 20.47; H136 2.83 5.74 19.34; H137 2.87 7.65 17.46", "saddle 2": "Hf92 7.75 5.38 14.49; Hf102 4.49 3.20 14.79; Hf108 5.04 7.19 15.06; O115 6.64 6.23 16.11; H118 7.19 7.02 16.96; In127 5.79 4.65 17.58; C128 7.56 7.74 18.04; C129 7.94 6.62 18.87; C130 6.84 6.22 19.60; C131 5.76 7.13 19.33; C132 6.21 8.08 18.43; H133 8.28 8.48 17.68; H134 8.91 6.14 18.86; H135 6.81 5.41 20.32; H136 4.77 7.09 19.77; H137 5.63 8.91 18.04", "the path's end": "Hf92 7.73 5.41 14.54; Hf102 4.48 3.18 14.77; Hf108 5.08 7.18 15.10; O115 6.64 6.25 16.10; H118 6.75 8.20 17.75; In127 5.85 4.66 17.41; C128 6.12 8.32 18.64; C129 6.55 7.40 19.73; C130 5.52 6.58 20.05; C131 4.37 6.91 19.21; C132 4.70 7.93 18.39; H133 6.21 9.38 18.93; H134 7.54 7.39 20.17; H135 5.53 5.80 20.80; H136 3.40 6.43 19.28; H137 4.04 8.44 17.70"}, "notes_on_the_results": {"doubts": ["By the path's start, Hf107–O121 formed too. The equation doesn't show that, and the energies include it."]}, "run_times": ["search for the step's paths with the learned potential PET-MAD and D3(BJ) (137 atoms): 5,302 s on 16 vCPUs (AMD EPYC).", "first guesses at the step's saddles with the learned potential PET-MAD and D3(BJ) (137 atoms): 372 s on 16 vCPUs (Intel Xeon).", "searches for saddles and their ends with a learned potential, and not DFT, 3 runs (137 atoms): 26 to 257 s each on one shared H100.", "turning groups about their bonds, with no energies: 3 s on 4 vCPUs (AMD EPYC).", "relaxations with a learned potential, and not DFT, 2 runs (126 to 137 atoms): 15 to 56 s each on one shared H100.", "checks of the proposed structures with the learned potential PET-MAD and D3(BJ), 2 runs (137 atoms): 52 to 263 s each on 8 vCPUs (AMD EPYC, Intel Xeon).", "r²SCAN+rVV10 relaxation in VASP, with the learned potential PET-MAD choosing the steps (126 atoms): 1,140 s on 16 vCPUs (Intel Xeon).", "r²SCAN+rVV10 single point in VASP, after a rough start in RPBE, 16 runs (126 to 137 atoms): 363 to 1,249 s each on 32 vCPUs (AMD EPYC, Intel Xeon).", "r²SCAN+rVV10 relaxation of a molecule in VASP, with the learned potential PET-MAD choosing the steps, 3 runs (11 atoms): 136 to 1,718 s each on 8 vCPUs (AMD EPYC, Intel Xeon).", "r²SCAN+rVV10 single point of a molecule in VASP, after a rough start in RPBE, 3 runs (11 atoms): 133 to 190 s each on 8 vCPUs (AMD EPYC, Intel Xeon).", "r²SCAN+rVV10 search for saddles and their ends in VASP, with the learned potential PET-MAD choosing the steps, 3 runs (137 atoms): 9,403 to 25,987 s each on 32 vCPUs (AMD EPYC, Intel Xeon).", "r²SCAN+rVV10 relaxation in VASP, with the learned potential PET-MAD choosing the steps, 10 runs (126 to 137 atoms): 571 to 1,119 s each on 32 vCPUs (AMD EPYC, Intel Xeon).", "search for the lowest product with the learned potential PET-MAD and D3(BJ) (137 atoms): 269 s on 16 vCPUs (Intel Xeon).", "relaxations with the learned potential PET-MAD and D3(BJ) (126 atoms): 78 s on 16 vCPUs (AMD EPYC).", "rev-vdW-DF2 single point in VASP, after a rough start in RPBE, 7 runs (126 to 137 atoms): 423 to 1,217 s each on 16 vCPUs (AMD EPYC, Intel Xeon).", "RPBE single point in VASP, after a rough start in RPBE, 7 runs (126 to 137 atoms): 292 to 2,017 s each on 16 vCPUs (AMD EPYC, Intel Xeon).", "HSE06-D3(BJ) single point in VASP, after a rough start in RPBE, 7 runs (126 to 137 atoms): 1,432 to 2,206 s each on 32 vCPUs (AMD EPYC, Intel Xeon).", "rev-vdW-DF2 single point of a molecule in VASP, after a rough start in RPBE, 2 runs (11 atoms): 69 to 150 s each on 8 vCPUs (AMD EPYC).", "RPBE single point of a molecule in VASP, after a rough start in RPBE, 2 runs (11 atoms): 39 to 93 s each on 8 vCPUs (AMD EPYC).", "HSE06-D3(BJ) single point of a molecule in VASP, after a rough start in RPBE, 2 runs (11 atoms): 31 to 160 s each on 8 vCPUs (AMD EPYC).", "r²SCAN+rVV10 force constants by finite differences in VASP, 6 runs (126 to 137 atoms): 3,932 to 16,177 s each on 32 vCPUs (AMD EPYC, Intel Xeon).", "r²SCAN+rVV10 force constants by finite differences in VASP, 2 runs (11 atoms): 2,520 to 2,968 s each on 8 vCPUs (AMD EPYC)."]}